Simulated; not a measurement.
{"formula": "MnSiO3", "space_group": "C2/c", "property": "the elastic constants, and the bulk, shear and Young's moduli", "method": {"name": "small strains, starting from the crystal as relaxed in revTPSS", "program": "VASP 6.6.1", "run_in": "revTPSS", "as_run": ["VASP strained the relaxed crystal, in revTPSS."], "by_quantity": ["bulk modulus: revTPSS, Hill's mean"], "in_general": "The cell is strained slightly along each independent direction, its atoms are relaxed, and the elastic constants are read from the stresses, in the ground state's own method and magnetic order. The moduli are Hill's means for a dense polycrystal at 0 K. They say how a perfect crystal gives at first, and nothing of when it yields or breaks. Our DFT code, VASP or ABINIT gives the forces and stresses, and our own scripts fit the constants to them. Outside our DFT code they also relax the atoms, and they correct VASP's stress for its cutoff."}, "notes": ["VASP strained the relaxed crystal, in revTPSS."], "structure": {"cell": {"a": 9.902, "b": 9.354, "c": 5.338, "beta": 109.44}, "sites": [["Mn", "4e", 0, 0.1071, 0.25], ["Mn", "4e", 0, 0.7535, 0.25], ["Si", "8f", 0.1994, 0.4163, 0.2329], ["O", "8f", 0.125, 0.0843, 0.6578], ["O", "8f", 0.1254, 0.2624, 0.1334], ["O", "8f", 0.1445, 0.4747, 0.4744]], "relaxed_in": "revTPSS", "starting_structure": "a measured one from the Crystallography Open Database"}, "values": {"bulk_modulus_in_GPa": 85, "shear_modulus_in_GPa": 42, "Young's_modulus_in_GPa": 108}, "notes_on_the_results": {"notes": ["Elastic constants in GPa (atoms relaxed under strains of about 1%, x along a and y in the plane of a and b): C₁₁ = 126, C₁₂ = 57.2, C₁₃ = 56.9, C₂₂ = 113, C₂₃ = 79.4, C₃₃ = 239, C₄₄ = 52.1, C₅₅ = 35.1, C₆₆ = 42.0, C₁₅ = 20.3, C₂₅ = 19.8, C₃₅ = 26.3, C₄₆ = 1.6.", "A polycrystal, by Hill's mean: bulk modulus 84.9 GPa, shear modulus 41.9 GPa, Young's modulus 108 GPa, Poisson's ratio 0.29."]}, "run_times": {"this_calculation": ["VASP, revTPSS single point, 5 runs (spin-polarised, light settings): from 24 min (40 atoms, 32 k-points) to 7.9 h (80 atoms, 8 k-points) on 16 vCPUs, summing to 14 h.", "The learned potential PET-OMat, finite-difference Hessian to precondition DFT's relaxation, 9 runs (40 atoms): 20 to 28 s each on 4 vCPUs (AMD EPYC), summing to 3.4 min.", "VASP, revTPSS relaxation in a fixed cell for the elastic constants, 9 runs (40 atoms, 45 k-points, spin-polarised): from 34 min (2 steps) to 5.9 h (26 steps) on 32 vCPUs, summing to 17 h.", "Together these used 779 vCPU-hours."]}}